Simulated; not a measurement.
{"material": "amorphous Si₀.₉Y₀.₁O₁.₉₅ on monolayer WS₂", "family": "amorphous insulators on monolayer channels", "design": {"channel": "WS2", "host": "Si", "guest": "Y", "share": 0.1, "nitrogen": 0}, "what": "one cell of amorphous Si₀.₉Y₀.₁O₁.₉₅", "formula": "Y4O76Si35", "method": "Quenched from the melt with the learned potential PET-MAD, which also gave the vibrations, and relaxed with its cell in r²SCAN (our DFT code). The gap with vibrations is from one snapshot, so its difference from the gap at rest is noisy. A gap is at Γ. It passes over one filled level for every 20 anions, and up to as many empty ones that are spread over fewer than ten atoms. The optical permittivity is from r²SCAN in VASP.", "check_against_measurements": {"summary": "This method failed its check, against 20 barriers for holes by photoemission on MoS₂ and WS₂ of one or more layers. A change of insulator was 1.31 eV off (root mean square), where 0.5 was allowed and predicting no change gives 1.28. The values were 1.0 eV off, and the worst, one each of TiO₂ and ZnO, 2.5 eV. Three changes of channel on silica were 0.95 eV off, against 0.57. Six conduction edges by internal photoemission were from 0.4 eV too low to 1.4 eV too high. These figures are from before hydrogen was tethered to the anions in the melt. The channel's gap, which the barrier for electrons subtracts, is unchecked, as are the density, the permittivity and the bonds.", "properties": {}}, "caveats": ["By our own rule, a cell is partly crystallised if its cations' strongest Bragg peak is over half a perfect crystal's. Glassy ones have 0.15 to 0.4 of it, and some lie between.", "The hybrid's gaps of these glasses can miss those of real films by about 2 eV either way. Silica's is 9.9 eV against a measured 8.9 (Afanas'ev and Stesmans, 2000)."], "quench_ps": 13.8, "partly_crystallised": false, "density_g_cm3": 2.407, "optical_permittivity_zz": 2.242, "gap_ev": {"r2scan": 5.986, "hse06": 6.467, "dielectric_dependent_pbe0": 9.235, "dielectric_dependent_pbe0_with_vibrations": 9.862}, "cations": {"Si": {"anions_around": 4.0, "median_bond_angstrom": 1.619}, "Y": {"anions_around": 6.0, "median_bond_angstrom": 2.312}}, "largest_force_left_ev_angstrom": 0.039, "structure_from_learned_potential": {"lattice_angstrom": [[12.032, 0.0, 0.0], [0.0, 12.032, 0.0], [0.0, 0.0, 12.032]], "sites_fractional": [["O", 0.3273, 0.3166, 0.3467], ["O", 0.1184, 0.3326, 0.1205], ["O", 0.7556, 0.4858, 0.4709], ["O", 0.1436, 0.6308, 0.3442], ["Si", 0.2669, 0.6763, 0.3675], ["O", 0.5362, 0.4997, 0.5072], ["O", 0.7614, 0.0096, 0.775], ["Si", 0.0125, 0.9228, 0.4445], ["Si", 0.0199, 0.425, 0.1162], ["Si", 0.3505, 0.079, 0.0593], ["O", 0.2022, 0.802, 0.9223], ["Si", 0.8147, 0.8931, 0.8096], ["Si", 0.6862, 0.6658, 0.2654], ["O", 0.6475, 0.9765, 0.9798], ["Si", 0.8975, 0.4262, 0.9649], ["O", 0.3473, 0.106, 0.3871], ["Si", 0.6202, 0.3242, 0.7473], ["Y", 0.7719, 0.8389, 0.0771], ["Si", 0.226, 0.2864, 0.0537], ["Si", 0.6161, 0.4264, 0.2052], ["O", 0.4925, 0.3949, 0.2398], ["O", 0.892, 0.1754, 0.721], ["O", 0.8961, 0.9105, 0.9187], ["O", 0.5528, 0.1592, 0.2989], ["Si", 0.6622, 0.4795, 0.9512], ["Si", 0.2489, 0.6766, 0.9161], ["O", 0.8972, 0.3666, 0.0895], ["O", 0.7498, 0.0901, 0.5727], ["O", 0.6405, 0.5387, 0.2718], ["O", 0.9657, 0.8121, 0.506], ["O", 0.5822, 0.5831, 0.9198], ["Si", 0.9534, 0.2144, 0.8348], ["O", 0.0162, 0.5072, 0.2194], ["O", 0.3435, 0.9233, 0.5894], ["O", 0.2383, 0.62, 0.0383], ["O", 0.6668, 0.948, 0.1992], ["Si", 0.3832, 0.3171, 0.6509], ["Si", 0.493, 0.6671, 0.9746], ["O", 0.2267, 0.3359, 0.9292], ["O", 0.673, 0.3982, 0.6489], ["O", 0.8672, 0.8393, 0.7016], ["O", 0.6734, 0.2015, 0.7459], ["O", 0.7877, 0.6697, 0.353], ["O", 0.5189, 0.8959, 0.799], ["Si", 0.9709, 0.0111, 0.9775], ["O", 0.2588, 0.7916, 0.434], ["O", 0.173, 0.5793, 0.5844], ["O", 0.5482, 0.7883, 0.9909], ["O", 0.2359, 0.1508, 0.0579], ["O", 0.1054, 0.4166, 0.3978], ["O", 0.4567, 0.1259, 0.9953], ["Y", 0.5951, 0.0946, 0.0984], ["Si", 0.3609, 0.381, 0.236], ["O", 0.0986, 0.9895, 0.9444], ["O", 0.4138, 0.0557, 0.1824], ["O", 0.6061, 0.7662, 0.3136], ["O", 0.488, 0.3201, 0.7323], ["O", 0.9194, 0.0202, 0.457], ["O", 0.7935, 0.5094, 0.9442], ["O", 0.1974, 0.2359, 0.5051], ["Si", 0.1855, 0.9057, 0.0052], ["Si", 0.6586, 0.2348, 0.3469], ["O", 0.446, 0.6173, 0.0899], ["Si", 0.0581, 0.5269, 0.3479], ["O", 0.1288, 0.9483, 0.5083], ["O", 0.9533, 0.9951, 0.1108], ["O", 0.4093, 0.2414, 0.5433], ["O", 0.3145, 0.7057, 0.2416], ["O", 0.1957, 0.6272, 0.8043], ["O", 0.1028, 0.4052, 0.7425], ["O", 0.1329, 0.8707, 0.1238], ["O", 0.3085, 0.9578, 0.0181], ["O", 0.9562, 0.5642, 0.4287], ["Si", 0.5979, 0.8787, 0.9007], ["Si", 0.6469, 0.4263, 0.5197], ["Si", 0.1724, 0.3139, 0.8061], ["Si", 0.3224, 0.6121, 0.1464], ["O", 0.0321, 0.9105, 0.312], ["O", 0.0866, 0.2086, 0.8251], ["Si", 0.8309, 0.5959, 0.4556], ["Si", 0.9207, 0.7493, 0.6165], ["O", 0.6423, 0.3773, 0.8678], ["Si", 0.7882, 0.0462, 0.4518], ["O", 0.9008, 0.3336, 0.8681], ["Si", 0.4491, 0.0676, 0.3137], ["O", 0.0161, 0.4888, 0.9925], ["O", 0.9217, 0.793, 0.1584], ["O", 0.3499, 0.4407, 0.599], ["Si", 0.2334, 0.8686, 0.5413], ["Y", 0.3965, 0.8033, 0.7086], ["O", 0.6305, 0.3081, 0.4539], ["Si", 0.4153, 0.5517, 0.5431], ["O", 0.7109, 0.6901, 0.1381], ["O", 0.7185, 0.8162, 0.8668], ["O", 0.632, 0.4342, 0.0732], ["O", 0.8266, 0.6641, 0.5727], ["O", 0.7171, 0.9377, 0.4134], ["O", 0.3384, 0.3155, 0.1209], ["O", 0.0138, 0.688, 0.6903], ["Si", 0.77, 0.1208, 0.7008], ["O", 0.431, 0.6517, 0.6282], ["O", 0.2994, 0.4983, 0.2132], ["O", 0.3854, 0.686, 0.8897], ["Si", 0.3125, 0.2239, 0.4466], ["Si", 0.0107, 0.8865, 0.1819], ["Si", 0.6258, 0.899, 0.32], ["O", 0.2049, 0.7854, 0.6523], ["O", 0.5061, 0.9539, 0.3526], ["O", 0.3519, 0.5897, 0.4292], ["Y", 0.1501, 0.4012, 0.5667], ["O", 0.6883, 0.3152, 0.2418], ["O", 0.2766, 0.2802, 0.724], ["O", 0.7594, 0.1481, 0.3659], ["O", 0.9211, 0.1268, 0.9345], ["Si", 0.1459, 0.6624, 0.6803]]}, "structure_after_r2scan": {"lattice_angstrom": [[12.252, 0.197, -0.131], [0.197, 12.152, 0.066], [-0.131, 0.066, 11.84]], "sites_fractional": [["O", 0.3554, 0.3252, 0.3521], ["O", 0.1139, 0.3325, 0.1247], ["O", 0.7514, 0.487, 0.4825], ["O", 0.1319, 0.6329, 0.3361], ["Si", 0.2537, 0.6734, 0.3644], ["O", 0.5293, 0.4942, 0.5008], ["O", 0.7595, 0.0111, 0.7755], ["Si", 0.009, 0.9254, 0.449], ["Si", 0.0152, 0.424, 0.1098], ["Si", 0.3376, 0.0673, 0.0731], ["O", 0.2054, 0.8013, 0.9253], ["Si", 0.8152, 0.8943, 0.8085], ["Si", 0.6826, 0.6647, 0.2708], ["O", 0.6402, 0.977, 0.9725], ["Si", 0.8991, 0.4256, 0.9508], ["O", 0.3613, 0.1151, 0.3961], ["Si", 0.6163, 0.3268, 0.7555], ["Y", 0.7608, 0.8364, 0.0777], ["Si", 0.2179, 0.2787, 0.0614], ["Si", 0.6211, 0.4333, 0.2061], ["O", 0.4998, 0.3898, 0.2095], ["O", 0.8838, 0.1728, 0.7134], ["O", 0.898, 0.9125, 0.9172], ["O", 0.5574, 0.1654, 0.2992], ["Si", 0.6693, 0.4842, 0.9496], ["Si", 0.2573, 0.6791, 0.9132], ["O", 0.8975, 0.3662, 0.0779], ["O", 0.7387, 0.0888, 0.5712], ["O", 0.6274, 0.5438, 0.2794], ["O", 0.9659, 0.8129, 0.5056], ["O", 0.5835, 0.5853, 0.9182], ["Si", 0.9541, 0.2124, 0.8228], ["O", 0.0067, 0.5091, 0.2109], ["O", 0.3414, 0.9175, 0.5762], ["O", 0.2499, 0.6158, 0.0332], ["O", 0.6575, 0.9461, 0.1967], ["Si", 0.3842, 0.3194, 0.6612], ["Si", 0.4975, 0.6717, 0.9737], ["O", 0.2143, 0.3194, 0.9319], ["O", 0.6625, 0.4034, 0.657], ["O", 0.8617, 0.8383, 0.6982], ["O", 0.67, 0.2041, 0.7474], ["O", 0.789, 0.6582, 0.3535], ["O", 0.525, 0.8922, 0.7837], ["Si", 0.9714, 0.0107, 0.9753], ["O", 0.2422, 0.788, 0.4298], ["O", 0.1676, 0.5869, 0.5799], ["O", 0.5528, 0.7904, 0.9844], ["O", 0.2271, 0.1446, 0.0753], ["O", 0.1218, 0.4204, 0.3824], ["O", 0.4334, 0.1038, 0.9929], ["Y", 0.5778, 0.0882, 0.0903], ["Si", 0.372, 0.38, 0.2308], ["O", 0.0978, 0.985, 0.9477], ["O", 0.4161, 0.0564, 0.1922], ["O", 0.6118, 0.7694, 0.3236], ["O", 0.4854, 0.3261, 0.7484], ["O", 0.9179, 0.0231, 0.4686], ["O", 0.7959, 0.5104, 0.9256], ["O", 0.2147, 0.2497, 0.5036], ["Si", 0.1776, 0.8961, 0.0152], ["Si", 0.6619, 0.2382, 0.3492], ["O", 0.4522, 0.6291, 0.0932], ["Si", 0.0558, 0.5254, 0.3389], ["O", 0.124, 0.9491, 0.5131], ["O", 0.9533, 0.9997, 0.1103], ["O", 0.4212, 0.2453, 0.5553], ["O", 0.3062, 0.704, 0.2406], ["O", 0.2044, 0.6275, 0.8024], ["O", 0.1078, 0.4049, 0.7368], ["O", 0.1144, 0.853, 0.1244], ["O", 0.294, 0.9454, 0.0511], ["O", 0.9551, 0.5425, 0.4278], ["Si", 0.5997, 0.8785, 0.8917], ["Si", 0.6434, 0.4269, 0.523], ["Si", 0.1704, 0.3069, 0.8015], ["Si", 0.3305, 0.6138, 0.1454], ["O", 0.0263, 0.9174, 0.3148], ["O", 0.0839, 0.2051, 0.8045], ["Si", 0.8345, 0.5857, 0.4593], ["Si", 0.9241, 0.7504, 0.6173], ["O", 0.6435, 0.375, 0.8786], ["Si", 0.7884, 0.0466, 0.4534], ["O", 0.9053, 0.3334, 0.8542], ["Si", 0.4598, 0.0743, 0.3223], ["O", 0.0138, 0.4858, 0.9829], ["O", 0.9058, 0.8037, 0.1697], ["O", 0.3493, 0.442, 0.6039], ["Si", 0.2292, 0.8667, 0.5378], ["Y", 0.4032, 0.8015, 0.6975], ["O", 0.6357, 0.3075, 0.4606], ["Si", 0.4116, 0.5476, 0.5408], ["O", 0.7046, 0.6901, 0.1416], ["O", 0.7229, 0.8188, 0.8672], ["O", 0.657, 0.4515, 0.0792], ["O", 0.8417, 0.6579, 0.5743], ["O", 0.7292, 0.9364, 0.4102], ["O", 0.3305, 0.3086, 0.1255], ["O", 0.0213, 0.6996, 0.6972], ["Si", 0.7634, 0.1218, 0.6999], ["O", 0.431, 0.6469, 0.6244], ["O", 0.3143, 0.4993, 0.2105], ["O", 0.3901, 0.6923, 0.8868], ["Si", 0.3299, 0.2341, 0.4516], ["Si", 0.9998, 0.8884, 0.1849], ["Si", 0.6311, 0.9005, 0.3237], ["O", 0.2102, 0.7861, 0.6528], ["O", 0.5192, 0.9621, 0.3662], ["O", 0.339, 0.586, 0.4293], ["Y", 0.1547, 0.4107, 0.5592], ["O", 0.6936, 0.3251, 0.2516], ["O", 0.2811, 0.2773, 0.7299], ["O", 0.7608, 0.1479, 0.3648], ["O", 0.9284, 0.1281, 0.9271], ["Si", 0.1496, 0.6679, 0.68]]}, "run_times": ["r²SCAN and HSE06 on the channel in our DFT code, 2 runs (3 to 12 atoms): 22 to 28 s each on 16 vCPUs (AMD EPYC, Intel Xeon).", "melt, quench and vibrations of the glass with PET-MAD, 6 runs (115 atoms): 2,351 to 2,452 s each on 4 vCPUs (AMD EPYC).", "r²SCAN relaxation of the glass in our DFT code, 6 runs (115 atoms): 103 to 440 s each on 16 vCPUs (AMD EPYC).", "levels of the glass in our DFT code, once with HSE06 and twice with dielectric-dependent PBE0, 6 runs (115 atoms): 226 to 365 s each on 16 vCPUs (AMD EPYC).", "melt and quench of the film with PET-MAD, 16 runs (136 atoms): 874 to 1,687 s each on 4 vCPUs (AMD EPYC, Intel Xeon).", "relaxation of the sheet on the film with PET-MAD and D3, 16 runs (172 atoms): 528 to 1,140 s each on 4 vCPUs (AMD EPYC).", "r²SCAN+rVV10 relaxation of the stack in our DFT code, 16 runs (172 atoms): 67 to 149 s each on 16 vCPUs (AMD EPYC, Intel Xeon)."]}